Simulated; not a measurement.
{"formula": "Ba2IrPt3Sn4", "space_group": "P-4m2", "property": "orbital make-up of the electronic states", "method": {"name": "r²SCAN, with Löwdin's projections of the states", "program": "our DFT code", "known_error": "In our tests on 61 crystals, our DFT code and VASP agreed within 0.05 eV on a centre and 1 point on a share nine times in ten, but another choice of orbitals often changes a share by 10 to 60% of itself, and typically moves a centre by 0.1 eV, or by 0.3 for an early metal's d and 0.7 for a metal's p."}, "notes": ["Our DFT code projects the states on free atoms' orbitals, made orthogonal by Löwdin's method, and our own script averages over energy, so counts and shares are approximate.", "A shell's centre is the mean energy of the middle 80% of its filled states, over all its element's atoms, and its marks are the means around their 10% and 90% points. Its count includes its share of the bonds, so a formally empty shell has one too.", "Energies are from the Fermi level, and states are counted down to −12 eV, or −17 for Ba 5p, Sn 5s and Sn 5p. A shell may have gaps between its marks, so its centre is a mean and needn't be a level. Weight in a distant band can pull a mark far out, and the centre too.", "Densities of states are of both spins, and are converged to about 5%, except beside narrow peaks and in dips. Those at the Fermi level are averaged over about 0.1 eV, so beside a steep edge they take in its tail.", "The rest of the states lies in shells that aren't named, such as most elements' outer s, or in no orbital, as between the atoms. Most metals' empty p shells aren't projected on, so their neighbours' counts and shares take in part of that weight.", "The empty d shell of Ba is projected on for the shares, and not for the counts.", "The d shell of Ba is wide enough to take in part of the neighbours' states, so its weight at the Fermi level can be too high."], "structure": {"cell": {"a": 4.695, "c": 10.876}, "sites": [["Ba", "2g", 0, 0.5, 0.2465], ["Ir", "1a", 0, 0, 0], ["Pt", "1b", 0.5, 0.5, 0], ["Pt", "2g", 0, 0.5, 0.6272], ["Sn", "1c", 0.5, 0.5, 0.5], ["Sn", "1d", 0, 0, 0.5], ["Sn", "2g", 0, 0.5, 0.8791]], "relaxed_in": "r²SCAN", "starting_structure": "a calculated one from the Alexandria database"}, "values": {"filled_shells": {"Ba 5p": {"electrons_per_atom": 6.0, "centre_eV": -13.36, "lower_mark_eV": -13.5, "upper_mark_eV": -12.4}, "Ir 5d": {"electrons_per_atom": 8.3, "centre_eV": -2.31, "lower_mark_eV": -4.1, "upper_mark_eV": -0.9}, "Pt 5d": {"electrons_per_atom": 9.1, "centre_eV": -3.32, "lower_mark_eV": -4.7, "upper_mark_eV": -1.9}, "Sn 5s": {"electrons_per_atom": 1.5, "centre_eV": -7.61, "lower_mark_eV": -9.5, "upper_mark_eV": -2.1}, "Sn 5p": {"electrons_per_atom": 2.9, "centre_eV": -3.21, "lower_mark_eV": -6.6, "upper_mark_eV": -0.5}}, "states_at_the_fermi_level_per_eV_per_atom": 0.56, "mean_states_per_eV_per_atom_in_ranges_from_the_fermi_level": {"−1.5 to 0 eV": 0.53, "−0.3 to 0 eV": 0.62, "0 to 0.3 eV": 0.49, "0 to 1.5 eV": 0.45}, "shares_at_the_fermi_level_percent": {"Sn 5p": 35, "Ir 5d": 19, "Ba 5d": 17, "Pt 5d": 16, "Sn 5s": 3, "the rest": 9}, "states_at_the_fermi_level_per_eV_per_atom_of_its_element": {"Ba 5d": 0.49, "Ir 5d": 1.06, "Pt 5d": 0.3, "Sn 5s": 0.044, "Sn 5p": 0.49}}, "ground_state": {"method": "r²SCAN", "program": "our DFT code", "energy_above_hull_meV_per_atom": 26, "magnetic_order": "none"}, "notes_on_the_results": {"notes": ["Within 1.5 eV of the Fermi level the density of states, per eV and atom and averaged over about 0.1 eV, is highest (0.68) at −0.30 eV. Within 1.5 eV of the Fermi level it is lowest (0.34) at the upper end of that range.", "These states are calculated without spin–orbit coupling, which would split Ba 5p, Ir 5d, Pt 5d and Sn 5p."]}, "run_times": {"this_property": ["Our DFT code, r²SCAN single point with density of states, 2 runs (10 atoms, 256 k-points, 1,176-point k-mesh for the density of states): 45 s each on 16 vCPUs (AMD EPYC).", "Of these, the runs added for the analysis of the shells (methods run: r²SCAN) used 12 vCPU-minutes.", "Of these, the runs added for the analysis of the Fermi level (methods run: r²SCAN) used 12 vCPU-minutes.", "A calculation may also rest on runs that weren't added for it."]}}